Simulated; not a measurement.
{"formula": "KTcH2F8", "space_group": "P-1", "property": "magnetic ground state among collinear orders", "method": {"name": "r²SCAN+rVV10", "program": "dft", "known_error": "On insulators without a U in our tests, it told rightly whether a magnet has a net moment or is an antiferromagnet in 124 of 135, missed measured ordered moments by 0.4 μB on average, and gave an order to 9 of 22 that really have none. Its competing phases and elements may have used any of our builds. Put on one zero, their energies agreed within 0.13 meV per atom in nine of ten, but about one magnetic run in fifty ended in another state."}, "notes": ["The moments are spins alone, and a site's is that within a sphere whose radius is about 0.4 of its atom's shortest bond. That holds only a third to three quarters of a 4d or 5d ion's spin.", "A label such as F1 counts that element's sites, in the structure's order.", "Without a U, the gap in r²SCAN+rVV10 of a compound with moments on an open d shell can be several times too narrow."], "caution": "Some of these results are doubtful; see the notes after them.", "values": {"magnetic_order": "ferromagnetic", "kind_of_order_is_decided_in_this_method": false, "net_moment_μB_per_formula_unit": 2.0, "magnetisation_T": 0.15, "site_moments_μB": {"Tc": 1.06, "F1": 0.04, "F2": 0.04, "F3": 0.06}, "list_of_orders": [{"order": "spins opposed in none of the Tc–Tc pairs at 4.73 Å, none at 4.84 Å and all at 7.55 Å", "energy_meV_per_magnetic_atom": -0.1}, {"order": "parallel spins", "energy_meV_per_magnetic_atom": 0}, {"order": "spins opposed in all of the Tc–Tc pairs at 4.73 Å, none at 4.84 Å and all at 7.55 Å", "energy_meV_per_magnetic_atom": 1.3}, {"order": "spins opposed in all of the Tc–Tc pairs at 4.73 Å, none at 4.84 Å and none at 7.55 Å", "energy_meV_per_magnetic_atom": 1.4}]}, "structure": {"cell": {"a": 4.732, "b": 4.843, "c": 7.547, "alpha": 91.95, "beta": 97.65, "gamma": 110.52}, "sites": [["K", "1a", 0, 0, 0], ["Tc", "1b", 0, 0, 0.5], ["H", "2i", 0.3272, 0.5481, 0.8094], ["F", "2i", 0.2175, 0.2335, 0.3379], ["F", "2i", 0.2355, 0.768, 0.5001], ["F", "2i", 0.2671, 0.2453, 0.7073], ["F", "2i", 0.3488, 0.694, 0.9042]], "relaxed_in": "r²SCAN+rVV10", "starting_structure": "a calculated one from the Alexandria database"}, "ground_state": {"method": "r²SCAN+rVV10", "program": "dft", "energy_above_hull_meV_per_atom": 29}, "notes_on_the_results": {"notes": ["By their coarse meshes of k-points, the list's energies can be several meV off.", "The magnetic order is undecided, since the lowest states are too close to rank with confidence. One of them has opposed spins and no net moment, and the values are for another.", "No state is clearly lower than this one, of those found from ten collinear starts. The list's distances and energies, per Tc, are from rougher runs with fewer k-points, on the structure relaxed from parallel spins. With the full k-points, and relaxed only where that promised a gain, the best other state lies 0.1 meV per Tc lower. That is so slight that parallel spins are shown by convention. The list leaves out further states, from +1.7 up."]}}